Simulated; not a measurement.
{"formula": "CsCaCrCl6", "space_group": "P312", "property": "magnetic ground state among collinear orders", "method": {"name": "r²SCAN+U+rVV10 (U = 1 eV on Cr)", "program": "dft", "known_error": "On oxides and halides with a U in our tests, it told rightly whether a magnet has a net moment or is an antiferromagnet in 158 of 184, missed measured ordered moments by 0.3 μB on average, and gave an order to 10 of 11 that really have none. Its competing phases and elements may have used any of our builds. Put on one zero, their energies agreed within 0.13 meV per atom in nine of ten, but about one magnetic run in fifty ended in another state."}, "notes": ["The moments are spins alone, and a site's is that within a sphere whose radius is about 0.4 of its atom's shortest bond.", "In our tests on five chlorides and bromides, the gap in r²SCAN with a U was up to 1.5 eV too narrow."], "caution": "Some of these results are doubtful; see the notes after them.", "values": {"magnetic_order": "ferromagnetic", "kind_of_order_is_decided_in_this_method": false, "net_moment_μB_per_formula_unit": 3.0, "magnetisation_T": 0.12, "site_moments_μB": {"Cr": 2.75}, "list_of_orders": [{"order": "spins opposed in none of the Cr–Cr pairs at 6.64 Å and all at 7.59 Å", "energy_meV_per_magnetic_atom": 0.0}, {"order": "parallel spins", "energy_meV_per_magnetic_atom": 0}, {"order": "spins opposed in 2/3 of the Cr–Cr pairs at 6.64 Å and all at 7.59 Å", "energy_meV_per_magnetic_atom": 0.1}, {"order": "spins opposed in 2/3 of the Cr–Cr pairs at 6.64 Å and none at 7.59 Å", "energy_meV_per_magnetic_atom": 0.1}]}, "structure": {"cell": {"a": 6.644, "c": 7.594}, "sites": [["Cs", "1a", 0, 0, 0], ["Ca", "1d", "1/3", "2/3", 0.5], ["Cr", "1f", "2/3", "1/3", 0.5], ["Cl", "6l", 0.3844, 0.0394, 0.6835]], "relaxed_in": "r²SCAN+U+rVV10 (U = 1 eV on Cr)", "starting_structure": "a calculated one from the Alexandria database"}, "ground_state": {"method": "r²SCAN+U+rVV10", "program": "dft", "energy_above_hull_meV_per_atom": 57}, "notes_on_the_results": {"notes": ["By their coarse meshes of k-points, the list's energies can be several meV off.", "The lowest orders that were compared lie within 1 meV per magnetic atom of each other, so in this method the crystal would order only below about 10 K, if at all, unless other pairs of spins couple more strongly.", "The magnetic order is undecided, since the lowest states are too close to rank with confidence. One of them has opposed spins and no net moment, and the values are for another.", "This is the lowest state found from five collinear starts. The list's distances and energies, per Cr, are from rougher runs with fewer k-points, on the structure relaxed from parallel spins. With the full k-points, and relaxed only where that promised a gain, the best other state lies within 0.1 meV per Cr of it. In the rougher runs, an opposed order at +0.1 meV per Cr has a gap in r²SCAN+U+rVV10 that is 0.10 eV wider than parallel spins'. The list leaves out the state without moments, which lies at +3364."]}}